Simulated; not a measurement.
{"formula": "Rb2K3WO6", "space_group": "C2/m", "property": "magnetic ground state among collinear orders", "method": {"name": "r²SCAN", "program": "dft", "known_error": "On oxides and halides that come out as metals without a U in our tests, it told rightly whether a magnet has a net moment or is an antiferromagnet in 25 of 44, and gave moments to 32 of 38 that have no magnetic order. Its competing phases and elements may have used any of our builds. Put on one zero, their energies agreed within 0.13 meV per atom in nine of ten, but about one magnetic run in fifty ended in another state."}, "notes": ["The moments are spins alone, and a site's is that within a sphere whose radius is about 0.4 of its atom's shortest bond.", "A label such as O1 counts that element's sites, in the structure's order.", "The values with spin–orbit coupling rest on a further run, with no atom moved and the spins started along c. All the others leave it out.", "Without a U, r²SCAN can turn an insulating oxide or halide with moments into a metal.", "r²SCAN can give a metal moments that are too large, or that the real one lacks, and can choose the wrong order."], "caution": "Some of these results are doubtful; see the notes after them.", "structure": {"cell": {"a": 6.633, "b": 11.401, "c": 6.23, "beta": 111.85}, "sites": [["Rb", "4g", 0, 0.1672, 0], ["K", "2c", 0, 0, 0.5], ["K", "4h", 0, 0.3378, 0.5], ["W", "2b", 0, 0.5, 0], ["O", "4i", 0.3256, 0, 0.1888], ["O", "8j", 0.1848, 0.3802, 0.1985]], "relaxed_in": "r²SCAN", "starting_structure": "a calculated one from the Alexandria database"}, "values": {"magnetic_order": "ferromagnetic", "kind_of_order_is_decided_in_this_method": false, "net_moment_μB_per_formula_unit": 1.0, "magnetisation_T": 0.053, "site_moments_μB": {"W": -0.04, "O1": 0.17, "O2": 0.16}, "spin_polarisation_at_fermi_level_percent": -100, "whole_band_gap_of_the_insulating_spin_eV": 4.03, "with_spin_orbit": {"sizes_of_spin_moments_μB": {"O": 0.16}, "net_spin_moment_μB_per_formula_unit": 1.0}, "without_it_on_the_same_k_points": {"sizes_of_spin_moments_μB": {"O": 0.16}, "net_spin_moment_μB_per_formula_unit": 1.0}, "list_of_orders": [{"order": "parallel spins", "energy_meV_per_magnetic_atom": 0}, {"order": "spins opposed in none of the O1–O1 pairs at 3.70 Å, all of the O2–O2 pairs at 4.16 Å and all of the O1–O2 pairs at 4.44 Å (0.2 μB on only 1/3 of the O)", "energy_meV_per_magnetic_atom": 1.6}, {"order": "spins opposed in all of the O1–O1 pairs at 3.70 Å, none of the O2–O2 pairs at 4.16 Å and none of the O1–O2 pairs at 4.44 Å (0.2 μB on only 1/3 of the O)", "energy_meV_per_magnetic_atom": 1.8}]}, "ground_state": {"method": "r²SCAN", "program": "dft", "energy_above_hull_meV_per_atom": 111}, "notes_on_the_results": {"notes": ["By their coarse meshes of k-points, the list's energies can be several meV off.", "The polarisation is averaged over about 0.1 eV, and is negative since it favours the minority spin.", "The magnetic order is undecided, since the lowest states are too close to rank with confidence. One of them has opposed spins and no net moment, and the values are for another.", "This is the lowest state found from 27 collinear starts. The list's distances and energies, per O, are from rougher runs with fewer k-points, on the structure relaxed from parallel spins. With the two compared states relaxed and with the full k-points, the best other state (spins opposed in all of the O1–O1 pairs at 3.70 Å, none of O2–O2 at 4.16 Å and none of O1–O2 at 4.44 Å) lies 1.3 meV per O higher. The list leaves out further states, from +2.3 up.", "The ground state's Fermi level lies about 0.1 eV below a gap of about 3.6 eV, with 1 hole between them for every 12 atoms. It is a half-metal, with its gap in the majority spin."]}}